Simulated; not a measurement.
{"what": "The passage of one Y atom through monolayer 1H-TaS₂ with O in place of one S of the upper face.", "series": ["Metals through monolayer 1H-TaS₂ with O in place of one S of the upper face (the metal changes)", "Y through openings in monolayer 1H-TaS₂ (the opening changes)", "Y through sheets with O in place of one chalcogen of the upper face (the sheet changes)"], "method": "Plane-wave PAW DFT in our DFT code, with a smooth cutoff about 540 eV, Gaussian smearing of 0.1 eV, a dipole correction and a search for lower electronic states at each minimum and top. Structures, and every value that names no other method, are from rev-vdW-DF2 on a shifted 2×2 k-mesh, at its own lattice constant. The values of r²SCAN+rVV10, RPBE are single points at those structures, and not their own minima or saddles. RPBE has no dispersion. In our tests r²SCAN+rVV10 made cells of this sheet magnetic with no guest, which is probably false and makes that method's values noisy. Each value under energies includes the change that rev-vdW-DF2 gave on a shifted 4×4 k-mesh. The periodic cell is neutral, with one guest, and the sheet free-standing, with no substrate, metal film or field. Energies are static, with no zero-point or thermal terms, and with collinear spin and no spin–orbit coupling.", "search": "The learned potential PET-MAD-S 1.6 proposed the structures: it dropped the atom on up to ten spots of each face (or of one, where they're alike) and put it at 16 random places in the sheet, all within 2.5 Å of the defect's middle, and relaxed 9 ways through, of which 3 had their minima relaxed in DFT. The minima and tops given here were then relaxed in rev-vdW-DF2, with every atom free and the cell fixed, the tops by a climbing elastic band. The atom was also dropped into the widest channel in rev-vdW-DF2 itself. The path is the lowest over all those hops, which may be joined through copies by symmetry. Hops that looked far lower than the highest weren't climbed. No path was tried on which the atom stays behind in place of one of the sheet's, so a lower route may exist. The landings and the path were chosen on the coarser k-mesh. In choosing the deepest minimum, one more within 0.15 eV of the lowest was also compared on the finer one.", "lab_check": "The barriers are unchecked, as we found no measured one for a metal's passage through a known opening. Against related measurements, mostly on supported sheets or bulk crystals, r²SCAN+rVV10 missed two of our marks. Taking a top under the free atom's energy plus 0.3 eV as passable, it gave 4 of 5 reported outcomes (3 of them inferred with DFT's help), but not the only one that was blocked, Au at bilayer silica. For K on graphene it gave a binding 46% (0.46 eV) stronger, and a height just over 7% lower, than those on graphite, against marks of 25% and 7%. It met our marks on 6 bond lengths in graphene's holes (1.2% off on average; 4 are EXAFS fits of N-doped carbon powders) and on adatoms' sites and magnetism (5 of 6 right, but not Co's site).", "known_errors": "The search can miss a lower path or minimum. A second one, with other random starts and twice the effort, moved 5 of 58 random cases' barriers by over 0.1 eV: one down by 0.4 eV (53%), and four up by 8 to 14%. Another learned potential led DFT to a barrier over 0.1 eV lower in 2 of 27 (by 4 to 5%), and to such a deeper minimum in 1 of 28 (by 7% of its binding). Cells about twice as large moved 10 barriers by 0.05 eV on average (1.5% of their mean, but 45% of the smallest), and their binding energies by up to 7%, though the cases that depend most on the k-mesh weren't among them. In 4 cases VASP, on the same structures, differed by up to 0.02 eV in the barrier (at most 8%) and up to 0.13 eV in the binding energy (29% of that one).", "definitions": "A minimum counts if the guest has pulled none of the sheet's atoms from its place and lies within 3.3 Å of the defect's axis, or else only where no other was found. A landing is the lowest such one that an atom dropped from that side relaxed into, which can lie within the sheet, or at which the proposed paths stopped at over 2.1 Å from the middle on that side, if the way from there has the same top. A barrier is the path's top over that landing, so it leaves out the energy to get away again afterwards. The binding energy is the free atom's and the empty sheet's, less that of the deepest minimum that counts, which needn't lie on the path. A height is over the sheet's middle plane, as that lies about the atom. The solid metal is hcp Y.", "empty_sheet": {"cell": "Ta16O1S31", "unstrained_lattice_constant_A": 3.325, "faces_are_alike": false, "widest_straight_channel_radius_to_the_nuclei_A": 1.86, "cell_moment_muB": {"rev-vdW-DF2": 0.0, "r²SCAN+rVV10": 0.16, "RPBE": 0.0}, "work_function_of_the_upper_face_eV": 6.12, "about": "This is the lowest form that was found from starts near the plain cut. One whose atoms have hopped to other sites could be lower.", "largest_move_as_the_opening_relaxed_A": 0.2}, "free_atom_moment_muB": {"rev-vdW-DF2": 1.0, "r²SCAN+rVV10": 1.0, "RPBE": 1.0}, "energies": {"barrier_from_above_eV": {"rev-vdW-DF2": 4.44, "r²SCAN+rVV10": 4.47, "RPBE": 3.73}, "barrier_from_below_eV": {"rev-vdW-DF2": 3.84, "r²SCAN+rVV10": 3.88, "RPBE": 3.21}, "binding_energy_eV": {"rev-vdW-DF2": 7.28, "r²SCAN+rVV10": 7.33, "RPBE": 6.46}, "top_over_the_free_atom_eV": {"rev-vdW-DF2": -2.84, "r²SCAN+rVV10": -2.86, "RPBE": -2.73}, "deepest_minimum_over_the_solid_metal_eV": {"rev-vdW-DF2": -3.05}, "top_over_the_solid_metal_eV": {"rev-vdW-DF2": 1.39}, "deepest_minimum_over_an_adatom_on_the_perfect_sheet_eV": {"rev-vdW-DF2": -0.62, "r²SCAN+rVV10": -0.81, "RPBE": -0.59}, "top_over_an_adatom_on_the_perfect_sheet_eV": {"rev-vdW-DF2": 3.82, "r²SCAN+rVV10": 3.66, "RPBE": 3.14}}, "agreement": {"barrier_from_above": "The 3 functionals span 0.74 eV (17% of rev-vdW-DF2's value), and agree on the sign.", "binding_energy": "The 3 functionals span 0.87 eV (12% of rev-vdW-DF2's value), and agree on the sign.", "top_over_the_free_atom": "The 3 functionals span 0.13 eV (5% of rev-vdW-DF2's value), and agree on the sign."}, "rates": {"about": "log₁₀ of the passages a second of an atom at the upper landing, by Arrhenius's law with an assumed, and not calculated, attempt frequency of 10¹³ per second. It leaves out getting away on the far side, and the atom's leaving by easier ways.", "at_100_C": {"rev-vdW-DF2": -47.0, "r²SCAN+rVV10": -47.4, "RPBE": -37.4, "spread_in_decades": 10.0}, "at_400_C": {"rev-vdW-DF2": -20.2, "r²SCAN+rVV10": -20.5, "RPBE": -14.9, "spread_in_decades": 5.5}}, "landing_from_above": {"height_A": 2.66, "nearest_neighbours_A": {"O": [2.06], "S": [2.53, 2.54], "Ta": [3.2, 3.21, 3.66]}, "guest_hirshfeld_moment_muB": 0.0, "guest_bader_charge_e": 1.85, "largest_move_of_a_sheet_atom_A": 0.14, "cell_moment_muB": {"rev-vdW-DF2": 0.0, "r²SCAN+rVV10": 0.59, "RPBE": 0.0}, "work_function_of_the_upper_face_eV": 4.76}, "landing_from_below": {"height_A": -2.89, "nearest_neighbours_A": {"S": [2.46, 2.46, 2.48], "Ta": [3.43, 3.48, 3.48]}, "guest_hirshfeld_moment_muB": 0.0, "guest_bader_charge_e": 1.76, "largest_move_of_a_sheet_atom_A": 0.21, "cell_moment_muB": {"rev-vdW-DF2": 0.0, "r²SCAN+rVV10": 0.41, "RPBE": 0.0}, "work_function_of_the_upper_face_eV": 6.04}, "top_of_the_path": {"height_A": -0.86, "nearest_neighbours_A": {"O": [2.29], "S": [2.48, 2.64, 2.66, 2.76, 2.9], "Ta": [3.21, 3.22, 3.42, 3.47]}, "guest_hirshfeld_moment_muB": 0.0, "guest_bader_charge_e": 1.85, "sheet_bonds_opened": ["O–Ta from 2.10 to 4.90 Å", "S–Ta from 2.51 to 3.21 Å", "S–Ta from 2.48 to 4.28 Å", "S–Ta from 2.51 to 4.59 Å", "S–Ta from 2.48 to 4.31 Å", "S–Ta from 2.49 to 4.64 Å", "S–Ta from 2.49 to 5.08 Å"], "sheet_bonds_made": ["S–Ta from 4.22 to 2.46 Å"], "largest_move_of_a_sheet_atom_A": 3.06, "cell_moment_muB": {"rev-vdW-DF2": 0.0, "r²SCAN+rVV10": 0.55, "RPBE": 0.0}, "work_function_of_the_upper_face_eV": 5.55, "energy_of_bending_the_sheet_alone_eV": 6.76}, "path": {"about": "From above to below, in rev-vdW-DF2, without the finer mesh. Energies count from the landing from above, and the images' include the smearing's entropy.", "steps": [{"minimum_eV": 0.0, "height_A": 2.66, "nearest_neighbours_A": {"O": [2.06], "S": [2.53, 2.54], "Ta": [3.2, 3.21, 3.66]}}, {"hop": "climbed", "top_eV": 4.49, "images_height_A": [2.66, 2.79, 2.36, 1.68, 1.02, 0.7, 0.09, -0.46, -0.69], "images_eV": [0.0, 0.41, 2.52, 3.34, 3.63, 3.84, 4.49, 4.48, 3.94], "images_cell_moment_muB": [0, 0, 0, 0, 0, 0, 0, 0, 0]}, {"minimum_eV": 3.95, "height_A": -0.69, "nearest_neighbours_A": {"O": [2.29], "S": [2.54, 2.61, 2.73, 2.79, 2.9], "Ta": [3.3, 3.37, 3.44, 3.5]}}, {"hop": "climbed", "top_eV": 4.5, "images_height_A": [-0.69, -0.83, -0.9, -1.06, -1.04, -0.86, -0.83, -1.02, -1.28], "images_eV": [3.94, 4.25, 4.28, 4.12, 4.1, 4.5, 3.83, 3.42, 3.34], "images_cell_moment_muB": [0, 0, 0, 0, 0, 0, 0, 0, 0], "its_dips_relaxed": [{"minimum_eV": 4.02, "height_A": -1.06, "nearest_neighbours_A": {"O": [2.31], "S": [2.52, 2.69, 2.7, 2.77, 2.82], "Ta": [3.3, 3.38, 3.46, 3.53]}}]}, {"minimum_eV": 3.32, "height_A": -1.28, "nearest_neighbours_A": {"O": [2.29], "S": [2.64, 2.66, 2.77, 2.8, 2.8], "Ta": [3.3, 3.34, 3.6]}}, {"hop": "climbed", "top_eV": 4.2, "images_height_A": [-1.28, -1.39, -1.97, -2.08, -2.11, -2.56, -2.9, -3.15, -2.89], "images_eV": [3.34, 3.68, 4.17, 3.68, 3.33, 2.32, 0.68, 1.09, 0.62], "images_cell_moment_muB": [0, 0, 0, 0, 0, 0, 0, 0, 0], "its_dips_relaxed": [{"minimum_eV": 0.63, "height_A": -2.89, "nearest_neighbours_A": {"S": [2.46, 2.46, 2.48], "Ta": [3.43, 3.48, 3.48]}}]}, {"minimum_eV": 0.64, "height_A": -2.89, "nearest_neighbours_A": {"S": [2.46, 2.47, 2.48], "Ta": [3.43, 3.48, 3.48]}}, {"hop": "not climbed, as it looked far lower than the highest"}, {"minimum_eV": 0.63, "height_A": -2.89, "nearest_neighbours_A": {"S": [2.46, 2.46, 2.48], "Ta": [3.43, 3.48, 3.48]}}], "crosses_this_far_from_the_axis_A": 1.6, "higher_paths_tops_eV": [4.53, 4.61]}, "structures": {"about": "Cartesian positions in Å, from rev-vdW-DF2, of the guest and of 24 of the sheet's atoms about its way.", "cell": [[13.302, 0.0, 0.0], [-6.651, 11.52, 0.0], [0.0, 0.0, 17.0]], "empty": ["Ta -1.56 0.92 -0.04", "O 0.02 -0.03 0.97", "S 0.00 0.00 -1.77", "Ta -3.33 3.86 0.03", "S -1.64 2.83 1.54", "S -1.69 2.88 -1.56", "Ta -0.03 -1.82 -0.04", "S 1.62 -2.82 1.55", "S 1.64 -2.88 -1.55", "Ta 1.55 0.95 -0.03", "S 3.25 0.01 1.54", "S 3.32 0.02 -1.54", "Ta 0.03 3.80 -0.02", "S 1.65 2.83 1.56", "S 1.69 2.87 -1.58", "S 0.00 5.75 1.53", "Ta 3.33 -1.94 -0.01", "Ta 3.31 3.86 0.02", "Ta -5.01 0.96 0.03", "S -3.26 0.00 1.53", "S -3.33 0.02 -1.54", "Ta -3.29 -1.94 -0.02", "S -1.62 -2.84 1.56", "S -1.64 -2.90 -1.58"], "landing_from_above": ["Y 0.02 1.27 2.60", "Ta -1.64 0.93 -0.13", "O -0.01 -0.04 1.01", "S -0.01 0.01 -1.75", "Ta -3.31 3.83 0.01", "S -1.70 2.85 1.60", "S -1.67 2.89 -1.57", "Ta 0.01 -1.86 -0.10", "S 1.61 -2.83 1.53", "S 1.66 -2.90 -1.60", "Ta 1.63 0.91 -0.14", "S 3.20 0.00 1.57", "S 3.36 0.01 -1.60", "Ta -0.02 3.85 0.00", "S 1.70 2.85 1.56", "S 1.67 2.90 -1.54", "S 0.01 5.75 1.60", "Ta 3.28 -1.90 -0.02", "Ta 3.37 3.86 0.00", "Ta -4.93 0.93 0.05", "S -3.20 -0.01 1.58", "S -3.35 0.01 -1.60", "Ta -3.32 -1.90 -0.01", "S -1.62 -2.83 1.52", "S -1.67 -2.90 -1.58"], "landing_from_below": ["Y 1.78 -1.02 -2.97", "Ta -1.59 0.92 -0.02", "O 0.02 -0.01 0.88", "S -0.15 0.09 -1.88", "Ta -3.34 3.85 0.07", "S -1.63 2.82 1.56", "S -1.72 2.89 -1.54", "Ta -0.02 -1.83 -0.11", "S 1.61 -2.80 1.48", "S 1.65 -3.05 -1.59", "Ta 1.56 0.93 -0.10", "S 3.23 0.01 1.47", "S 3.47 0.10 -1.57", "Ta 0.01 3.80 -0.03", "S 1.64 2.79 1.53", "S 1.69 2.89 -1.61", "S 0.00 5.75 1.53", "Ta 3.33 -1.93 -0.05", "Ta 3.31 3.84 0.03", "Ta -5.02 0.97 0.08", "S -3.26 0.00 1.56", "S -3.36 0.04 -1.53", "Ta -3.29 -1.92 -0.02", "S -1.60 -2.81 1.53", "S -1.66 -2.91 -1.61"], "top_of_the_path": ["Y -0.55 1.45 -1.13", "Ta -3.50 1.16 -2.40", "O 0.37 -0.01 0.37", "S -0.77 -0.53 -2.61", "Ta -3.38 3.94 -0.20", "S -1.57 2.79 1.06", "S -2.15 3.09 -2.47", "Ta -0.06 -1.90 -0.34", "S 1.57 -2.76 1.51", "S 1.78 -2.82 -1.56", "Ta 2.03 0.95 0.71", "S 3.60 -0.14 2.02", "S 3.32 0.07 -1.16", "Ta 0.38 4.06 0.88", "S 1.93 2.85 2.27", "S 1.69 2.82 -0.92", "S 0.05 5.99 2.12", "Ta 3.45 -1.97 0.21", "Ta 3.47 3.86 0.46", "Ta -5.13 1.02 0.22", "S -2.96 0.11 -0.24", "S -4.18 0.30 -4.27", "Ta -3.39 -2.23 0.07", "S -1.48 -2.67 1.53", "S -1.76 -3.11 -1.57"]}, "run_times": ["relaxation with rev-vdW-DF2 in our DFT code (3 atoms): 9 s on 8 vCPUs (AMD EPYC).", "starting structures, relaxed by the learned potential PET-MAD-S 1.6 (48 atoms): 43 s on 4 vCPUs (AMD EPYC).", "rev-vdW-DF2 relaxations in our DFT code, with searches for lower electronic states, 23 runs (48 to 49 atoms): 133 to 1,023 s each on 16 vCPUs (AMD EPYC, Intel Xeon).", "a search for resting places and paths, by the learned potential PET-MAD-S 1.6 (49 atoms): 915 s on 8 vCPUs (AMD EPYC).", "rev-vdW-DF2 climbing elastic band in our DFT code, with a search for lower electronic states at its top, 11 runs (49 atoms): 636 to 2,505 s each on 16 vCPUs (AMD EPYC, Intel Xeon).", "single points in our DFT code, with searches for lower electronic states, by rev-vdW-DF2, r²SCAN+rVV10, RPBE, 6 runs (1 to 49 atoms): 153 to 3,845 s each on 16 vCPUs (AMD EPYC, Intel Xeon, Intel Xeon 6975P-C).", "single points in our DFT code, with searches for lower electronic states, by rev-vdW-DF2 (48 atoms): 251 s on 16 vCPUs (AMD EPYC).", "rev-vdW-DF2 relaxation of the solid metal in our DFT code (2 atoms): 79 s on 8 vCPUs (Intel Xeon)."]}